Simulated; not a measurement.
{"formula": "Y3Mg3Pt2Cu", "space_group": "P-62m", "property": "electric field gradients and quadrupole couplings", "method": {"name": "r²SCAN", "program": "dft", "known_error": "These runs use's own PAW data, which differ from the ground state's."}, "notes": ["The gradients are for atoms at rest. Vzz is the tensor's principal value of largest size. A coupling is the size of eQVzz/h, for the isotope's tabulated quadrupole moment Q (Stone, IAEA, INDC(NDS)-0833, 2021).", "Spin–orbit coupling is left out, which can move the gradients at and beside Pt. In our tests it moved some heavy elements' by next to nothing, and Bi's in Bi₂Se₃ by over half.", "We haven't compared a gradient at Pt with measurement, so the known error doesn't cover it."], "caution": "Some of these results are doubtful; see the notes after them.", "values": {"sites": {"Y": {"Vzz_1e21_V_per_m2": 4.78, "asymmetry": 0.47}, "Mg": {"Vzz_1e21_V_per_m2": -0.33, "asymmetry": 0.37, "isotope": "25Mg", "quadrupole_coupling_size_MHz": 1.61, "highest_NQR_line_MHz": 0.47}, "Pt": {"Vzz_1e21_V_per_m2": 21.5, "asymmetry": 0.0, "Vzz_axis": "along c"}, "Cu": {"Vzz_1e21_V_per_m2": 0.74, "asymmetry": 0.0, "isotope": "63Cu", "quadrupole_coupling_size_MHz": 3.92, "highest_NQR_line_MHz": 1.96}}}, "structure": {"cell": {"a": 7.457, "c": 3.956}, "sites": [["Y", "3f", 0.4161, 0, 0], ["Mg", "3g", 0.7569, 0, 0.5], ["Pt", "2d", "1/3", "2/3", 0.5], ["Cu", "1a", 0, 0, 0]], "relaxed_in": "r²SCAN", "starting_structure": "a calculated one from the Open Quantum Materials Database"}, "ground_state": {"method": "r²SCAN", "program": "dft", "energy_above_hull_meV_per_atom": 0, "magnetic_order": "none"}, "notes_on_the_results": {"notes": ["By Löwdin's projections in the DFT code, Pt's d orbitals hold 9.15 electrons, and dxy + dx²−y² − (dxz + dyz)/2 − dz² is +0.03, with z along the axis of Vzz. These counts move charge from anions to cations, so they compare only between sites with like neighbours, and to about 0.03 electron. A positive imbalance makes Vzz more positive, but uneven p orbitals, which aren't counted, often outweigh it.", "The gradient at Pt is what is left of large parts that cancel.", "At Y, Mg and Cu, a coarser mesh of k-points may change the gradient by up to a quarter, or by 0.04 × 10²¹ V/m² where it is small."]}, "run_times": {"this_property": ["r²SCAN single point with electric field gradients (9 atoms, 2,541 k-points): 2.4 min on 4 vCPUs (Intel Xeon).", "r²SCAN single point with electric field gradients on a coarser k-mesh as a check (9 atoms, 1,296 k-points): 1.9 min on 4 vCPUs (Intel Xeon).", "r²SCAN single point (9 atoms, 588 k-points): 19 s on 4 vCPUs (AMD EPYC).", "Together these used 19 vCPU-minutes."]}}